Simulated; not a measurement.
{"formula": "MgScZrS4", "space_group": "Imma", "property": "relaxed structure and formation energy", "method": {"name": "r²SCAN", "program": "dft", "known_error": "On compounds other than oxides and halides in our tests, it missed measured formation enthalpies by 0.06 eV per atom and volumes by 1.6% on average. Its competing phases and elements may have used any of our builds. Put on one zero, their energies agreed within 0.13 meV per atom in nine of ten, but about one magnetic run in fifty ended in another state."}, "notes": ["A learned potential took the relaxation's first steps, and DFT finished it. No distortion of lower symmetry was looked for, except any that an order of spins or orbitals brings, so the crystal may be unstable against one.", "The hull is built from a list of measured and predicted phases of these elements, in the same method. Most of those were relaxed by a learned potential and then loosely by DFT, which in a few left the potential's cell as it was.", "In our tests the cohesive energies of 22 transition metals missed by 0.4 eV per atom on average, and a compound carries its elements' errors in proportion.", "The states at the Fermi level are averaged over about 0.1 eV.", "A label such as S1 counts that element's sites, in the structure's order.", "Our list of phases has no other structure of this formula, so none was compared."], "structure": {"cell": {"a": 7.399, "b": 7.638, "c": 10.718}, "sites": [["Mg", "4e", 0, 0.25, 0.6262], ["Sc", "4a", 0, 0, 0], ["Zr", "4c", 0.25, 0.25, 0.25], ["S", "8h", 0, 0.0101, 0.2423], ["S", "8i", 0.2368, 0.25, 0.0083]], "relaxed_in": "r²SCAN", "before_relaxation": {"source": "a calculated one from the Alexandria database", "space_group": "Imma", "cell": {"a": 7.44, "b": 7.675, "c": 10.741}, "sites": [["Mg", "4e", 0, 0.25, 0.6257], ["Sc", "4a", 0, 0, 0], ["Zr", "4c", 0.25, 0.25, 0.25], ["S", "8h", 0, 0.0105, 0.2427], ["S", "8i", 0.2357, 0.25, 0.0078]]}}, "values": {"formation_energy_eV_per_atom": -1.89, "energy_above_hull_meV_per_atom": 47, "cohesive_energy_eV_per_atom": 5.21, "band_gap_eV": 0.0, "states_at_fermi_level_per_eV_per_atom": 0.37, "unenhanced_sommerfeld_coefficient_mJ_per_K2_per_mol_of_atoms": 0.87, "density_g_per_cm3": 3.17, "volume_Å3_per_atom": 21.63, "magnetic_order": "none", "dimensions_of_bonding": 3, "is_polar": false, "nearest_neighbours_Å": {"Mg–S": 2.42, "Sc–S": 2.59, "Zr–S": 2.59}, "neighbours": {"Mg": "4 S (2 at 2.42 and 2 at 2.44 Å) [MgS₄ tetrahedron]", "Sc": "6 S (4 at 2.59 and 2 at 2.60 Å) [ScS₆ octahedron, angles 85 to 95°]", "Zr": "6 S (2 at 2.59 and 4 at 2.61 Å) [ZrS₆ octahedron, angles 87 to 93°]", "S1": "1 Mg at 2.44 Å, 1 Sc at 2.60 Å and 2 Zr at 2.61 Å", "S2": "1 Mg at 2.42 Å, 1 Zr at 2.59 Å and 2 Sc at 2.59 Å"}, "shortest_distances_of_other_pairs_Å": {"Zr–Zr": 3.7, "Sc–Zr": 3.77, "Sc–Sc": 3.82}, "lowest_mixture_of_other_formulas": [{"formula": "MgSc2S4", "space_group": "Fd-3m", "share_of_atoms": 0.5, "formation_energy_eV_per_atom": -2.062, "structure_is_from": "the Materials Project"}, {"formula": "Zr2S3", "space_group": "C2/m", "share_of_atoms": 0.357, "formation_energy_eV_per_atom": -1.866, "structure_is_by_analogy": true}, {"formula": "MgS", "space_group": "Fm-3m", "share_of_atoms": 0.143, "formation_energy_eV_per_atom": -1.677, "structure_is_from": "the Materials Project"}], "energy_above_that_mixture_meV_per_atom": 47}, "notes_on_the_results": {"notes": ["Through its 4 S, Mg shares corners with 6 Sc and 6 Zr. Through its 6 S, Sc shares edges with 2 Sc and 4 Zr, and corners with 6 Mg. Through its 6 S, Zr shares edges with 4 Sc and 2 Zr, and corners with 6 Mg.", "The formation energy is relative to hcp Mg, hcp Sc (ferromagnetic in r²SCAN, unlike the real metal; the moments lower that metal by about 40 meV per Sc atom), ω-Zr (lower in r²SCAN than its usual form) and orthorhombic S₈.", "No lower state came from starting with parallel or opposed spins."]}, "run_times": {"relaxation_and_ground_state": ["The learned potential PET-MAD, first guess at the structure, which DFT may not use (14 atoms): 16 s on 4 vCPUs (AMD EPYC).", "r²SCAN single point, 3 runs (14 atoms): from 10 s (5×5×5 k-mesh, light settings) to 13 s (3×3×3 k-mesh, spin-polarised) on 4 vCPUs (AMD EPYC), summing to 35 s.", "r²SCAN single point, 9 runs: from 8 s (14 atoms, 5×5×5 k-mesh, spin-polarised, light settings) to 33 s (28 atoms, 64 k-points, spin-polarised, light settings) on 16 vCPUs (AMD EPYC), summing to 2.2 min.", "r²SCAN relaxation (14 atoms, 5×5×5 k-mesh, 4 steps): 12 s on 16 vCPUs (AMD EPYC).", "r²SCAN single point with band energies (14 atoms, 144 k-points, bands at 153 k-points): 17 s on 16 vCPUs (AMD EPYC).", "Together these used 47 vCPU-minutes."]}}